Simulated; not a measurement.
{"formula": "Sr11InSb9", "space_group": "Iba2", "property": "surface energy and band edges", "of": {"face": "(0 1 1)", "terminations": ["SrSb, with Sr3Sb at 0.63 Å beneath it as cut", "Sb, with 2 Sr at 0.31 Å beneath it as cut"]}, "method": {"name": "r²SCAN+rVV10 on a slab", "program": "dft"}, "notes": ["The slab's two sides differ, so its energy and stress are their means, and any pair of numbers is in the order of the terminations.", "The slab is bare and stoichiometric. A learned potential (PET-OMat) chose its cut.", "The values leave out spin–orbit coupling.", "The remaining notes are on the crystal's structure and ground state.", "Without spin–orbit coupling, a narrow gap in r²SCAN+rVV10 of a compound of Sb, Te, Hg or Tl can be too wide as well as too narrow."], "caution": "Some of these results are doubtful; see the notes after them.", "values": {"mean_surface_energy_J_per_m2": null, "ionisation_energy_eV": null, "electron_affinity_eV": null}, "structure": {"cell": {"a": 12.423, "b": 13.13, "c": 17.573}, "sites": [["Sr", "4a", 0, 0, 0], ["Sr", "8c", 0.0734, 0.2777, 0.0219], ["Sr", "8c", 0.0902, 0.2727, 0.3381], ["Sr", "8c", 0.1589, 0.1739, 0.6797], ["Sr", "8c", 0.1835, 0.4464, 0.5514], ["Sr", "8c", 0.1855, 0.442, 0.8098], ["In", "4a", 0, 0, 0.2862], ["Sb", "4b", 0, 0.5, 0.4286], ["Sb", "8c", 0.0339, 0.396, 0.1828], ["Sb", "8c", 0.1291, 0.1164, 0.1767], ["Sb", "8c", 0.1464, 0.1385, 0.8684], ["Sb", "8c", 0.1766, 0.1782, 0.4974]], "relaxed_in": "r²SCAN+rVV10", "starting_structure": "a measured one from the Crystallography Open Database", "slab": {"atoms": 84, "thickness_A": 21.0, "surface_cell": {"a": 12.42, "b": 12.6, "gamma": 60.5}}}, "ground_state": {"method": "r²SCAN+rVV10", "program": "dft", "energy_above_hull_meV_per_atom": 0, "magnetic_order": "none"}, "notes_on_the_results": {"notes": ["As cut, the slab has an electric field inside, from a polar cut or from charge that passes between its sides, and it wasn't relaxed. Another termination of this face needn't have one. Such a field tilts a slab's levels, and makes its energy depend on its thickness. So its figures are unreliable, and none is given as a value.", "The cut breaks 13.9 Sr–Sb (3.21 to 3.83 Å) and 0.7 In–Sb (2.93 Å) bonds per nm², besides 5.1 Sr–Sr (3.78 to 4.10 Å), 3.7 Sr–Sb (3.92 to 4.14 Å) and 2.2 Sr–In (3.55 to 3.86 Å) contacts, for the two new faces together."], "on_the_method": {"known_error": "None applies, since it gives no value."}}, "run_times": {"this_property": ["The learned potential PET-OMat, first guess at the structure, which DFT may not use (42 atoms): 10 s on 4 vCPUs (Intel Xeon).", "The learned potential PET-OMat, screening and relaxations of candidate slabs, 3 runs (at most 128 atoms): from 66 s (1 face) to 5.8 min (12 faces) on 16 vCPUs (AMD EPYC), summing to 9.4 min.", "r²SCAN+rVV10 relaxation in a fixed cell, 8 runs (cell with vacuum): from 34 s (42 atoms, 4 k-points, 6 steps) to 11 min (126 atoms, 9 k-points, 6 steps) on 16 vCPUs (AMD EPYC), summing to 31 min.", "r²SCAN+rVV10 single point, 21 runs: from 20 s (42 atoms, 12 k-points) to 7.2 min (126 atoms, 9 k-points, cell with vacuum) on 16 vCPUs (AMD EPYC), summing to 54 min.", "r²SCAN+rVV10 single point, 3 runs (126 atoms, 25 k-points, cell with vacuum): 6.5 to 14 min each on 32 vCPUs, summing to 28 min.", "r²SCAN+rVV10 single point with band energies, 4 runs: from 13 s (42 atoms, 2×2×2 k-mesh, bands at 1 k-point) to 15 min (126 atoms, 9 k-points, bands at 14 k-points, cell with vacuum) on 16 vCPUs (AMD EPYC), summing to 21 min.", "r²SCAN+rVV10 single point with band energies (126 atoms, 25 k-points, bands at 14 k-points, cell with vacuum): 15 min on 32 vCPUs (AMD EPYC).", "HSE06 single point (42 atoms, 4 k-points): 34 s on 32 vCPUs (AMD EPYC).", "HSE06 single point, 2 runs (84 atoms, 4 k-points, cell with vacuum): 10 to 11 min each on 16 vCPUs (AMD EPYC).", "Together these used 60 vCPU-hours.", "These runs were for 5 cuts of its faces together."]}}